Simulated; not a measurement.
{"formula": "Ta3H2", "space_group": "C2/m", "property": "plasma frequency and Fermi velocity", "method": {"name": "r²SCAN", "program": "The DFT code and BoltzTraP2 26.3.1", "known_error": "In our tests on 28 metals, its plasma frequencies missed the measured ones by 13% in the median and were mostly too high, most of all in the magnets Fe and FeSn, at 1.7 and 2.6 times the measured."}, "notes": ["BoltzTraP2 interpolated the bands from 957 irreducible k-points. The sums over the Fermi surface are at 300 K, without spin–orbit coupling. The plasma frequency is Drude's, unscreened. All electrons are taken to have one mean free path λ, which isn't calculated. Correlations that make electrons heavier are left out."], "structure": {"cell": {"a": 8.453, "b": 4.797, "c": 2.906, "beta": 91.11}, "sites": [["Ta", "2a", 0, 0, 0], ["Ta", "4i", 0.3261, 0, 0.3279], ["H", "4h", 0, 0.2605, 0.5]], "relaxed_in": "r²SCAN", "starting_structure": "a calculated one from the Alexandria database"}, "values": {"plasma_frequency_eV": 5.06, "rms_fermi_velocity_1e5_m_per_s": 5.57, "resistivity_times_mean_free_path_1e-16_ohm_m2": 12.2, "lowest_plasma_frequency_eV": 4.74, "highest_plasma_frequency_eV": 5.42, "resistivity_times_mean_free_path_along_best_axis_1e-16_ohm_m2": 10.8, "resistivity_times_mean_free_path_along_worst_axis_1e-16_ohm_m2": 13.8}, "ground_state": {"method": "r²SCAN", "program": "dft", "energy_above_hull_meV_per_atom": 12, "magnetic_order": "none"}, "notes_on_the_results": {"notes": ["The plasma frequency is 5.42 eV at 22° from [101], 4.99 along b and 4.74 at 30° from [10−1], with a root mean square of 5.06. On their own k-mesh, these sums have 0.37 states per eV and atom at the Fermi level.", "The resistivity times λ is 10.8 × 10⁻¹⁶ Ω m² at 19° from [101], 12.2 along b and 13.8 at 33° from [10−1], with a harmonic mean of 12.2."]}, "run_times": {"this_property": ["r²SCAN single point with band energies, 2 runs (5 atoms, 720 k-points): 19 s (bands at 337 k-points) and 19 s (bands at 320 k-points) on 4 vCPUs (Intel Xeon).", "r²SCAN single point with band energies (5 atoms, 720 k-points, bands at 957 k-points): 8 s on 16 vCPUs (Intel Xeon).", "BoltzTraP2, band interpolation and Boltzmann transport, 2 runs (5 atoms, 4 bands): 12 s (337 irreducible k-points) and 12 s (957 irreducible k-points) on 4 vCPUs (Intel Xeon).", "Together these used 6.3 vCPU-minutes."]}}